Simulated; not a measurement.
{"formula": "MgZn2Te3", "space_group": "Cc", "property": "point defect", "of": {"defect": "interstitial H"}, "method": {"name": "DD-RSH-CAM supercell at one k-point, with the atoms held where r²SCAN+rVV10 left them after a search in PBEsol, and corrected for its size", "program": "VASP 6.6.1, with our DFT code for the band gap and the permittivities, and pydefect 0.10.1 for the correction", "known_error": "Hydrogen's levels were 0.13 eV from measured ones on average in eight semiconductors."}, "notes": ["Charges from +1 to −1 were calculated, in a supercell of 48 atoms whose images lie 11.6 Å apart. There, at one mean-value k-point, away from Γ, VASP relaxed eleven defect structures with PBEsol, and then, with r²SCAN+rVV10, the best at each charge that the defect held. A relaxation stops, often at its first step in the second functional, once it is predicted to gain under 4 meV more in the first or 8 meV in the second, and that gain is counted. One that runs out of steps may have up to 50 meV left. The size correction (after Kumagai and Oba) uses a static permittivity of 9.2 to 9.3 by axis.", "Only its likeliest places were calculated, so a lower one may have been missed. Only the nearest neighbours are listed, so longer bonds may be left out.", "The remaining notes are on the crystal's structure and ground state.", "The gap in r²SCAN+rVV10 is typically 20 to 30% too narrow, by our tests.", "With spin–orbit coupling a gap in r²SCAN+rVV10 is usually too narrow, so it needn't be nearer the real one than the gap without."], "values": {"host_band_gap_eV": 3.13, "stable_charges": [1, -1], "transition_levels": [{"charges": "+1/-1", "above_valence_band_eV": 1.36, "below_conduction_band_eV": 1.76}]}, "structure": {"cell": {"a": 7.594, "b": 13.187, "c": 7.57, "beta": 109.24}, "sites": [["Mg", "4a", 0, 0.0854, 0], ["Zn", "4a", 0.0005, 0.2537, 0.4993], ["Zn", "4a", 0.0011, 0.417, -0.0005], ["Te", "4a", 0.3681, 0.4094, 0.1139], ["Te", "4a", 0.3702, 0.2424, 0.6284], ["Te", "4a", 0.3875, 0.082, 0.1295]], "relaxed_in": "r²SCAN+rVV10", "starting_structure": "a calculated one from the Alexandria database"}, "ground_state": {"method": "r²SCAN+rVV10", "program": "our DFT code", "energy_above_hull_meV_per_atom": 15, "magnetic_order": "none"}, "notes_on_the_results": {"notes": ["VASP then ran DD-RSH-CAM on three of the defect's structures and on the perfect cell, with the atoms held. Those are the states that were stable in r²SCAN or might become so, and the hybrid hasn't tested any other charge. The valence-band top is the perfect cell's highest level, moved by r²SCAN's step from its k-point to the true top, and the gap of 3.1 eV is DD-RSH-CAM's by our DFT code. These values leave out spin–orbit coupling, which narrows the ground state's gap by 0.25 eV. DD-RSH-CAM's share of exact exchange falls from 100% at short range to 15% at long range, which is the inverse of the crystal's electronic permittivity, and is half way between at 0.4 Å.", "As the Fermi level rises through the gap, the defect's charge goes from +1 to −1. (+1/−1) lies 1.36 eV above the valence-band top and 1.76 eV below the conduction-band bottom. It takes more than one electron at once (negative U), and there the charge 0 lies 0.64 eV higher.", "Counting from the valence-band top, the study from r²SCAN+rVV10's energies, in HSE06's gap of 2.6 eV, has (+1/−1) at 1.05 eV. That puts (+1/−1) 1.53 eV below HSE06's conduction-band bottom.", "At a charge of +1, it has 1 Te at 1.70 Å. At a charge of −1, it has 1 Zn at 1.68 Å and 2 Mg at 2.15 to 2.22 Å, and one Zn atom has moved 1.2 Å towards it."]}, "run_times": {"this_property": ["Our DFT code, r²SCAN DFPT permittivity and Born charges with their ground state (12 atoms, 36 k-points, 108-point k-mesh for the density and further k-points of its own for the field's response): 10 min on 4 vCPUs (Intel Xeon 6975P-C).", "Our DFT code, RPA@r²SCAN dielectric matrix at one q-point with its ground state (12 atoms, 1 k-point, 1,493 empty bands, 150 eV screening cutoff): 29 s on 16 vCPUs (AMD EPYC).", "Our DFT code, DD-RSH-CAM single point (12 atoms, 3×3×3 k-mesh): 1.9 min on 16 vCPUs (AMD EPYC).", "Our DFT code, DD-RSH-CAM's screened stand-in single point with band energies (12 atoms, 3×3×3 k-mesh, bands at 3 k-points): 2.5 min on 16 vCPUs (AMD EPYC).", "Our DFT code, r²SCAN single point, 2 runs (12 atoms): 14 s (3×3×3 k-mesh) and 23 s (5×5×5 k-mesh) on 4 vCPUs.", "Our DFT code, r²SCAN single point with band energies, 3 runs (12 atoms): from 13 s (3×3×3 k-mesh, bands at 5 k-points) to 76 s (4×4×4 k-mesh, bands at 4 k-points) on 4 vCPUs, summing to 1.9 min.", "Our DFT code, HSE06 single point with band energies (12 atoms, 3×3×3 k-mesh, bands at 3 k-points): 2.2 min on 16 vCPUs (AMD EPYC).", "Our DFT code, r²SCAN DFPT Γ-point phonons, permittivity and Born charges with their ground state (12 atoms, 36 k-points, 6×6×6 k-mesh for the density and further k-points of its own for the field's response): 9 s on one H100 GPU.", "pydefect, finite-size charge corrections, 13 runs: 2 to 3 s each on 4 vCPUs, summing to 30 s.", "Its runs, timed or not, include those on the perfect crystal, and the semilocal search for the defect's structures."]}}